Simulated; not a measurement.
{"formula": "Fe2Se", "space_group": "Cmcm", "property": "magnetic ordering temperature, exchange couplings and magnons", "method": {"name": "r²SCAN linear response, with a classical Monte Carlo", "program": "The DFT code and UppASD 6.0.2"}, "notes": ["These values belong to the calculated collinear order, which may well not be the real one, and another order would have others.", "The spins are turned slightly, with all the electrons free to relax, and the energy is mapped on E = −Σ J e·e over pairs of unit vectors, so a positive J favours parallel spins.", "The Curie–Weiss temperature is much rougher than an ordering temperature, and can have the wrong sign where couplings compete.", "A coupling's neighbours are the number of such pairs that an atom of its first site has, on average.", "An element's sites are numbered as they come in the structure.", "The remaining notes are on the crystal's structure and ground state.", "r²SCAN+rVV10 can give a metal moments that are too large, or that the real one lacks, and can choose the wrong order.", "r²SCAN puts the magnetic metals Cr, Fe and Co too low in energy beside many of their compounds, so this crystal's energy above the hull may be too high."], "caution": "Some of these results are doubtful; see the notes after them.", "structure": {"cell": {"a": 3.867, "b": 16.202, "c": 3.213}, "sites": [["Fe", "4c", 0, 0.0654, 0.25], ["Fe", "4c", 0, 0.4427, 0.25], ["Se", "4c", 0, 0.6666, 0.25]], "relaxed_in": "r²SCAN+rVV10", "starting_structure": "a calculated one from the Alexandria database"}, "values": {"neel_temperature_K": 981, "mean_field_temperature_K": 1820, "curie_weiss_temperature_K": 1740, "model_keeps_the_order": true, "magnon_bandwidth_meV": 583, "mean_spins_with_what_they_induce_μB": {"Fe1": 3.11, "Fe2": 2.65}, "chief_couplings": [{"pair": "Fe2–Fe2", "distance_Å": 2.46, "neighbours": 2, "spins": "parallel", "J_meV": 70.1}, {"pair": "Fe2–Fe2", "distance_Å": 3.21, "neighbours": 2, "spins": "parallel", "J_meV": 10.1}, {"pair": "Fe2–Fe2", "distance_Å": 8.12, "neighbours": 4, "spins": "parallel", "J_meV": 1.9}, {"pair": "Fe2–Fe2", "distance_Å": 8.12, "neighbours": 4, "spins": "opposed", "J_meV": -0.5}, {"pair": "Fe1–Fe2", "distance_Å": 2.52, "neighbours": 4, "spins": "parallel", "J_meV": 73.2}, {"pair": "Fe1–Fe2", "distance_Å": 2.77, "neighbours": 2, "spins": "parallel", "J_meV": 41.5}, {"pair": "Fe1–Fe2", "distance_Å": 4.24, "neighbours": 4, "spins": "parallel", "J_meV": -6.9}, {"pair": "Fe1–Fe1", "distance_Å": 2.66, "neighbours": 2, "spins": "parallel", "J_meV": 37.8}, {"pair": "Fe1–Fe1", "distance_Å": 3.21, "neighbours": 2, "spins": "parallel", "J_meV": 13.9}, {"pair": "Fe1–Fe1", "distance_Å": 5.26, "neighbours": 2, "spins": "parallel", "J_meV": 7.6}]}, "ground_state": {"method": "r²SCAN+rVV10", "program": "dft", "energy_above_hull_meV_per_atom": 123, "magnetic_order": "antiferromagnetic", "kind_of_order_is_decided_in_this_method": false}, "notes_on_the_results": {"notes": ["In this calculation it is a metal.", "All of one atom's couplings add up to: Fe1 +404, Fe2 +524 meV. In such a sum each counts as positive where it favours this order. The model fades them out between 12 and 24 Å, and each sum is of the faded ones, though the chief couplings are given whole. In the model, parallel spins lie 1.1 meV per spin above this order, with the structure held.", "In the model this order is stable against every small turn, so no spiral, canting or other order lies lower.", "In one direction its order has next to no stiffness, since its layers or chains are hardly coupled or since couplings cancel, and a lone layer or chain of such spins never quite orders. So the Monte Carlo's figure is only an estimate: the temperature at which the order spreads across the finite sample that was simulated, or across one of its layers. Whether and where the real crystal orders would depend on its anisotropy and on quantum fluctuations, which are left out.", "The magnons are from linear spin-wave theory without anisotropy, and a softer mode lies below the long waves, so no speed is given for them. The higher magnons would be broadened by the electrons' spin flips.", "The response is on a k-mesh of 585 points, with a smearing of 0.1 eV.", "A metal's distant couplings converge slowly. In our test on 142 metals of up to 16 atoms, by the force theorem, a k-mesh 1.5 times as fine, with the couplings faded out by 36 Å, changed the mean-field temperature by a median 1%. It changed those stiffnesses and magnon speeds that we would give as values by a median 3%, and one in ten by over 14%, and it reversed the order's stability against small turns in 9 of the metals.", "The remaining notes are on the crystal's structure and ground state.", "The magnetic order is undecided, since the lowest states are too close to rank with confidence."]}, "run_times": {"this_property": ["r²SCAN single point (12 atoms, 84 k-points, spin-polarised, light settings): 11 s on 4 vCPUs (AMD EPYC).", "r²SCAN single point with exchange couplings (12 atoms, 585 k-points, spin-polarised): 17 min on 16 vCPUs (Intel Xeon).", "UppASD, classical Heisenberg Monte Carlo temperature scan with the model's ground state and spin waves (8 spins and 9,156 couplings per cell, supercells of some thousands of spins): 15 min on 4 vCPUs (AMD EPYC).", "Together these used 5.5 vCPU-hours."]}}